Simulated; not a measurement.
{"formula": "K2RaU2O7", "space_group": "I4/mmm", "property": "altermagnetism and spin splitting", "method": {"name": "r²SCAN+U (U = 1 eV on uranium)", "program": "dft", "known_error": "Its classing of a given order agreed with a second analysis for all 137 antiferromagnets in our tests, so it is as sure as the calculated order and structure."}, "notes": ["The values leave out spin–orbit coupling.", "The remaining notes are on the crystal's structure and ground state.", "Nearly all the compounds of Ra from which the hull is built are copies of like elements' compounds, so a missing competing phase is likelier than usual.", "The moments on uranium are the spins alone, without the orbital moment, which opposes the spin and is usually as large or larger. The real moments on uranium, and their order, may be quite different, or they may vanish.", "In our tests on UO₂, CeO₂ and CeF₃, the gap in r²SCAN+U was about 1 to 3 eV too narrow (against the measured gaps in Chen and Kaltsoyannis, J. Phys. Chem. C 126, 11426, 2022; Lukens et al., Chemical Science, 2023; and Itoh et al., Journal of Luminescence, 2009).", "With spin–orbit coupling a gap in r²SCAN+U is usually too narrow, so it needn't be nearer the real one than the gap without.", "r²SCAN+U can choose the wrong magnetic order, or give one to a crystal that really has none."], "values": {"is_altermagnet": false, "largest_spin_moment_within_a_sphere_μB": 0.85}, "structure": {"cell": {"a": 4.393, "c": 22.238}, "sites": [["K", "4e", 0, 0, 0.1929], ["Ra", "2a", 0, 0, 0], ["U", "4e", 0, 0, 0.3998], ["O", "2b", 0, 0, 0.5], ["O", "4e", 0, 0, 0.3113], ["O", "8g", 0, 0.5, 0.0922]], "relaxed_in": "r²SCAN+U (U = 1 eV on uranium)", "starting_structure": "a guess, made by putting other elements into another crystal's structure, with its cell estimated from like compounds, by learned potentials and a fit to DFT's volumes"}, "ground_state": {"method": "r²SCAN+U", "program": "dft", "energy_above_hull_meV_per_atom": 0, "magnetic_order": "antiferromagnetic"}, "notes_on_the_results": {"notes": ["In the calculated order, spins are opposed in all of the U–U pairs at 4.39 Å and in all at 4.46 Å. The real crystal's pattern can be another.", "It isn't an altermagnet, since a translation takes one spin's atoms to the other's, which makes the two spins' bands the same at every k-point. None of the orders that were searched is one."]}}